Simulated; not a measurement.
{"material": "amorphous Tm₂O₃ on Si", "family": "amorphous insulators on silicon, germanium and other cubic channels", "design": {"channel": "Si", "host": "Tm", "guest": null, "share": 0.1, "nitrogen": 0}, "what": "one periodic stack of amorphous Tm₂O₃ and Si(001), with two interfaces", "formula": "Tm44O82Si88", "method": "A stack is periodic, with two abrupt interfaces on Si(001), and has no native oxide, interlayer, hydrogen or fixed charge. The insulator has just enough extra anions to take the electrons of the faces' cut bonds. The insulator was melted and quenched between the faces by the learned potential PET-MAD, with every mass set to 25 u, under restraints that keep the channel whole, its back bonds free of anions, the anions apart and the film unpolarised. Then r²SCAN relaxed it for up to about eight steps at one k-point, with the channel's inner planes held, and lined up the two sides by the potentials at their atoms. The insulator's edges are medians over 6 cells of the glass alone, which PET-MAD quenched and r²SCAN relaxed. They are from PBE0 with 1/ε∞ of exact exchange, in one snapshot of PET-MAD's zero-point and 300 K vibrations. The channel's edges are HSE06's at r²SCAN's lattice, with the valence edge raised as spin–orbit coupling raises r²SCAN's. The code is our DFT code, but for the channel's lattice and spin–orbit shift and the glass's ε∞, which are VASP's.", "check_against_measurements": {"summary": "This method failed its check, against internal photoemission from one group on 12 channels and photoemission from seven groups on silicon. Between channels, a change in the insulator's conduction edge over the channel's valence edge was 0.68 eV off (root mean square), where 0.5 was allowed and predicting no change gives 0.70. A change of insulator was 0.69 eV off for electrons, against 0.64, and 0.87 for holes, against 0.92. Without silica, both were about twice as far off as predicting no change. Against internal photoemission, the conduction edges of insulators other than silica lay 0.5 eV too low on silicon, on average, and 0.5 eV too high on germanium. Barriers for holes were 0.7 eV too high on average, and Al₂O₃'s and HfO₂'s on silicon 0.9 to 2.3 eV too high. Nine of the alloy channels weren't compared, SiGe among them. The channel's gap, which the barrier for electrons subtracts, is unchecked, as are the density, the permittivity and the bonds.", "properties": {}}, "known_limit": "Where our DFT code holds a lanthanide's 4f shell in the core, it uses pslibrary's PAW files with an added f projector. That projector was set by agreement with VASP, so a repeat in VASP isn't wholly independent.", "caveats": ["The potential feels no long-range field, and it sets where the ions near the interface end up, and so the interface's dipole. Melting eight pairs again in r²SCAN moved their mean barriers by up to 0.7 eV, and the standard errors leave that out.", "A stack has a gap if r²SCAN gives it over 0.3 eV at its one k-point. The others are averaged in, and the mean is unsound if they are the majority.", "The learned potential treated Tm as Lu. DFT has Tm with its 4f shell in the core, so the edges leave out any 4f levels.", "By our own rule, a cell is partly crystallised if its cations' strongest Bragg peak is over half a perfect crystal's. Glassy ones have 0.15 to 0.4 of it, and some lie between.", "The hybrid's gaps of these glasses can miss those of real films by about 2 eV either way. Silica's is 9.9 eV against a measured 8.9 (Afanas'ev and Stesmans, 2000)."], "this_stack": {"electron_barrier_ev": 1.481, "hole_barrier_ev": 3.058, "r2scan_gap_at_one_k_point_ev": 0.785}, "mean_of_all_stacks": {"electron_barrier_ev": 1.926, "hole_barrier_ev": 2.613, "percent_with_a_gap": 90.0}, "partly_crystallised": false, "strongest_bragg_peak_of_the_cations": 0.379, "mean_atom_of_the_channel_faces": {"bonds_to_insulator_anions": 2.062, "bonds_to_insulator_cations": 0.0, "bonds_along_the_face": 0.0, "share_with_under_four_bonds": 0.0}, "largest_force_left_ev_angstrom": 0.078, "quench_ps": 13.8, "structure_from_learned_potential": {"lattice_angstrom": [[10.88, 0.0, 0.0], [0.0, 10.88, 0.0], [0.0, 0.0, 30.067]], "sites_fractional": [["Si", 0.9449, 0.9822, 0.4761], ["Si", 0.2653, 0.2593, 0.4449], ["Si", 0.0134, 0.5165, 0.4609], ["Si", 0.2127, 0.733, 0.4558], ["Si", 0.5065, 0.0046, 0.4467], ["Si", 0.7152, 0.2138, 0.4514], ["Si", 0.4704, 0.4802, 0.4488], ["Si", 0.7629, 0.7576, 0.4537], ["Si", 0.116, 0.3778, 0.4096], ["Si", 0.3703, 0.1168, 0.4021], ["Si", 0.1079, 0.8796, 0.4115], ["Si", 0.3601, 0.627, 0.4081], ["Si", 0.6175, 0.3668, 0.4071], ["Si", 0.8785, 0.1151, 0.4123], ["Si", 0.627, 0.8676, 0.4054], ["Si", 0.8728, 0.6145, 0.4108], ["Si", 0.9957, 0.2463, 0.3644], ["Si", 0.2395, 0.9883, 0.3622], ["Si", 0.9965, 0.7477, 0.3642], ["Si", 0.244, 0.4973, 0.3621], ["Si", 0.497, 0.2465, 0.36], ["Si", 0.7525, 0.9994, 0.3624], ["Si", 0.4952, 0.7449, 0.3626], ["Si", 0.747, 0.4951, 0.3636], ["Si", 0.125, 0.125, 0.3166], ["Si", 0.375, 0.375, 0.3166], ["Si", 0.125, 0.625, 0.3166], ["Si", 0.375, 0.875, 0.3166], ["Si", 0.625, 0.125, 0.3166], ["Si", 0.875, 0.375, 0.3166], ["Si", 0.625, 0.625, 0.3166], ["Si", 0.875, 0.875, 0.3166], ["Si", 0.0, 0.0, 0.2714], ["Si", 0.25, 0.25, 0.2714], ["Si", 0.0, 0.5, 0.2714], ["Si", 0.25, 0.75, 0.2714], ["Si", 0.5, 0.0, 0.2714], ["Si", 0.75, 0.25, 0.2714], ["Si", 0.5, 0.5, 0.2714], ["Si", 0.75, 0.75, 0.2714], ["Si", 0.125, 0.375, 0.2262], ["Si", 0.375, 0.125, 0.2262], ["Si", 0.125, 0.875, 0.2262], ["Si", 0.375, 0.625, 0.2262], ["Si", 0.625, 0.375, 0.2262], ["Si", 0.875, 0.125, 0.2262], ["Si", 0.625, 0.875, 0.2262], ["Si", 0.875, 0.625, 0.2262], ["Si", 0.0, 0.25, 0.1809], ["Si", 0.25, 0.0, 0.1809], ["Si", 0.0, 0.75, 0.1809], ["Si", 0.25, 0.5, 0.1809], ["Si", 0.5, 0.25, 0.1809], ["Si", 0.75, 0.0, 0.1809], ["Si", 0.5, 0.75, 0.1809], ["Si", 0.75, 0.5, 0.1809], ["Si", 0.125, 0.125, 0.1357], ["Si", 0.375, 0.375, 0.1357], ["Si", 0.125, 0.625, 0.1357], ["Si", 0.375, 0.875, 0.1357], ["Si", 0.625, 0.125, 0.1357], ["Si", 0.875, 0.375, 0.1357], ["Si", 0.625, 0.625, 0.1357], ["Si", 0.875, 0.875, 0.1357], ["Si", 0.998, 0.0001, 0.0919], ["Si", 0.2518, 0.2476, 0.0903], ["Si", 0.9986, 0.5015, 0.0893], ["Si", 0.2497, 0.751, 0.0888], ["Si", 0.4983, 0.0007, 0.0872], ["Si", 0.748, 0.2525, 0.0901], ["Si", 0.4994, 0.5032, 0.0906], ["Si", 0.7438, 0.7567, 0.0902], ["Si", 0.1256, 0.3718, 0.046], ["Si", 0.3743, 0.1272, 0.0407], ["Si", 0.1205, 0.8789, 0.0454], ["Si", 0.3776, 0.6265, 0.0435], ["Si", 0.6254, 0.3807, 0.0448], ["Si", 0.8711, 0.1219, 0.0472], ["Si", 0.622, 0.8766, 0.0399], ["Si", 0.8706, 0.6334, 0.0464], ["Si", 0.0157, 0.2247, 0.004], ["Si", 0.2233, 0.0186, 0.9984], ["Si", 0.97, 0.7798, 0.0013], ["Si", 0.2656, 0.482, 0.0021], ["Si", 0.4805, 0.2814, 0.9988], ["Si", 0.7656, 0.9922, 0.9966], ["Si", 0.5201, 0.7259, 0.9944], ["Si", 0.7355, 0.5254, 0.0007], ["O", 0.1206, 0.1259, 0.9846], ["O", 0.3381, 0.1588, 0.5724], ["Tm", 0.9227, 0.5951, 0.9093], ["O", 0.1906, 0.4303, 0.5585], ["Tm", 0.5133, 0.1434, 0.804], ["O", 0.7289, 0.7909, 0.6569], ["O", 0.2676, 0.9614, 0.6928], ["Tm", 0.9656, 0.1462, 0.6633], ["O", 0.3304, 0.4626, 0.7356], ["O", 0.5247, 0.5424, 0.4946], ["Tm", 0.3327, 0.3236, 0.5365], ["O", 0.2008, 0.5945, 0.6596], ["O", 0.4618, 0.0543, 0.6452], ["Tm", 0.686, 0.4343, 0.819], ["Tm", 0.5852, 0.6187, 0.8956], ["Tm", 0.7533, 0.2806, 0.9315], ["O", 0.0142, 0.4358, 0.8815], ["O", 0.8684, 0.9301, 0.838], ["O", 0.5701, 0.6031, 0.8247], ["Tm", 0.8569, 0.7431, 0.8141], ["O", 0.0584, 0.9718, 0.5121], ["Tm", 0.8477, 0.4397, 0.7377], ["O", 0.651, 0.4104, 0.8893], ["O", 0.8478, 0.1842, 0.8803], ["O", 0.1947, 0.5445, 0.9614], ["O", 0.7083, 0.7802, 0.7648], ["O", 0.8304, 0.576, 0.6847], ["Tm", 0.6357, 0.9564, 0.6277], ["O", 0.3617, 0.6284, 0.5756], ["O", 0.3698, 0.367, 0.4649], ["O", 0.9538, 0.4619, 0.5061], ["O", 0.2405, 0.3043, 0.8952], ["O", 0.8851, 0.0737, 0.7335], ["O", 0.2302, 0.1935, 0.4924], ["Tm", 0.5268, 0.8015, 0.797], ["O", 0.6465, 0.9918, 0.7017], ["O", 0.4946, 0.3366, 0.8205], ["O", 0.77, 0.1095, 0.6394], ["O", 0.8362, 0.049, 0.5061], ["O", 0.7718, 0.6734, 0.8796], ["Tm", 0.1577, 0.6045, 0.5909], ["O", 0.6869, 0.0945, 0.8192], ["Tm", 0.4506, 0.9861, 0.715], ["Tm", 0.4952, 0.3831, 0.7079], ["O", 0.2789, 0.7905, 0.5003], ["O", 0.0368, 0.7192, 0.8604], ["O", 0.5474, 0.2466, 0.9516], ["Tm", 0.6861, 0.4407, 0.5298], ["O", 0.9947, 0.9465, 0.6621], ["Tm", 0.8143, 0.8967, 0.7131], ["O", 0.5177, 0.3673, 0.5606], ["Tm", 0.218, 0.0676, 0.8336], ["O", 0.4241, 0.9779, 0.7856], ["Tm", 0.0098, 0.9201, 0.5879], ["Tm", 0.0368, 0.4211, 0.8092], ["O", 0.5, 0.5726, 0.6767], ["Tm", 0.1073, 0.8628, 0.9058], ["Tm", 0.6661, 0.941, 0.5228], ["Tm", 0.2103, 0.492, 0.895], ["O", 0.6162, 0.086, 0.5687], ["O", 0.8709, 0.8869, 0.9856], ["Tm", 0.7078, 0.177, 0.7041], ["O", 0.4801, 0.7646, 0.9443], ["Tm", 0.4149, 0.9246, 0.9036], ["O", 0.8712, 0.5398, 0.8022], ["Tm", 0.4412, 0.3089, 0.8923], ["O", 0.1696, 0.7356, 0.7338], ["Tm", 0.0156, 0.3479, 0.5639], ["Tm", 0.2569, 0.9994, 0.5225], ["Tm", 0.0246, 0.6396, 0.6963], ["Tm", 0.1043, 0.9183, 0.7248], ["Tm", 0.511, 0.2156, 0.6086], ["O", 0.6813, 0.5524, 0.5915], ["O", 0.098, 0.0446, 0.8867], ["O", 0.1958, 0.5319, 0.8233], ["Tm", 0.6501, 0.6638, 0.7077], ["O", 0.2697, 0.8543, 0.8654], ["O", 0.5799, 0.8186, 0.5736], ["O", 0.8053, 0.9183, 0.5779], ["O", 0.119, 0.6221, 0.4736], ["Tm", 0.888, 0.1241, 0.8069], ["O", 0.0145, 0.7311, 0.9525], ["Tm", 0.391, 0.5091, 0.8085], ["O", 0.134, 0.9404, 0.7926], ["O", 0.7243, 0.0544, 0.9498], ["O", 0.1515, 0.2058, 0.6699], ["O", 0.9874, 0.7218, 0.595], ["O", 0.6266, 0.3269, 0.6553], ["O", 0.8155, 0.3433, 0.5747], ["O", 0.8259, 0.3048, 0.7881], ["O", 0.522, 0.195, 0.7338], ["O", 0.3729, 0.3823, 0.9836], ["O", 0.6477, 0.4728, 0.7446], ["O", 0.4037, 0.5086, 0.8843], ["Tm", 0.0452, 0.2304, 0.8972], ["O", 0.0166, 0.4515, 0.6232], ["Tm", 0.8036, 0.1486, 0.5668], ["O", 0.3769, 0.36, 0.6448], ["Tm", 0.3404, 0.6621, 0.7126], ["O", 0.9457, 0.2693, 0.9594], ["O", 0.947, 0.7784, 0.7426], ["O", 0.6904, 0.7357, 0.5013], ["O", 0.7397, 0.2751, 0.4994], ["O", 0.8781, 0.8469, 0.469], ["Tm", 0.1932, 0.396, 0.6798], ["Tm", 0.184, 0.7463, 0.8083], ["Tm", 0.2635, 0.0705, 0.634], ["O", 0.5721, 0.8668, 0.8654], ["O", 0.8616, 0.3035, 0.6877], ["O", 0.0483, 0.4696, 0.7317], ["O", 0.6247, 0.6171, 0.9801], ["O", 0.2624, 0.944, 0.9537], ["O", 0.8088, 0.4779, 0.9569], ["O", 0.4645, 0.9431, 0.4952], ["Tm", 0.7797, 0.7273, 0.5927], ["O", 0.4082, 0.1091, 0.8686], ["O", 0.3637, 0.6927, 0.7867], ["Tm", 0.461, 0.7249, 0.5262], ["O", 0.6132, 0.1027, 0.4645], ["Tm", 0.7289, 0.9931, 0.8771], ["Tm", 0.4823, 0.5133, 0.6112], ["Tm", 0.8006, 0.4277, 0.6366], ["O", 0.2057, 0.9393, 0.5861], ["O", 0.995, 0.1525, 0.5898], ["O", 0.4905, 0.7905, 0.7198], ["O", 0.0732, 0.2213, 0.8214]]}, "structure_after_r2scan": {"lattice_angstrom": [[10.88, 0.0, 0.0], [0.0, 10.88, 0.0], [0.0, 0.0, 30.067]], "sites_fractional": [["Si", 0.957, 0.9865, 0.473], ["Si", 0.2705, 0.2613, 0.4451], ["Si", 0.0205, 0.5204, 0.4594], ["Si", 0.2219, 0.7341, 0.4551], ["Si", 0.5136, 0.0064, 0.4471], ["Si", 0.72, 0.2185, 0.4515], ["Si", 0.4765, 0.4825, 0.4477], ["Si", 0.7666, 0.7588, 0.4526], ["Si", 0.1201, 0.3779, 0.4095], ["Si", 0.3727, 0.1162, 0.4028], ["Si", 0.1096, 0.8799, 0.4133], ["Si", 0.3651, 0.6278, 0.4079], ["Si", 0.6214, 0.3688, 0.4065], ["Si", 0.8806, 0.1205, 0.4126], ["Si", 0.6299, 0.8689, 0.4047], ["Si", 0.8781, 0.6176, 0.41], ["Si", 0.9974, 0.2479, 0.3639], ["Si", 0.2396, 0.9885, 0.3626], ["Si", 0.0002, 0.7504, 0.3637], ["Si", 0.2464, 0.4986, 0.3619], ["Si", 0.4984, 0.2475, 0.36], ["Si", 0.7553, 0.0027, 0.3625], ["Si", 0.4971, 0.7466, 0.362], ["Si", 0.7498, 0.4974, 0.3631], ["Si", 0.125, 0.125, 0.3166], ["Si", 0.375, 0.375, 0.3166], ["Si", 0.125, 0.625, 0.3166], ["Si", 0.375, 0.875, 0.3166], ["Si", 0.625, 0.125, 0.3166], ["Si", 0.875, 0.375, 0.3166], ["Si", 0.625, 0.625, 0.3166], ["Si", 0.875, 0.875, 0.3166], ["Si", 0.0, 0.0, 0.2714], ["Si", 0.25, 0.25, 0.2714], ["Si", 0.0, 0.5, 0.2714], ["Si", 0.25, 0.75, 0.2714], ["Si", 0.5, 0.0, 0.2714], ["Si", 0.75, 0.25, 0.2714], ["Si", 0.5, 0.5, 0.2714], ["Si", 0.75, 0.75, 0.2714], ["Si", 0.125, 0.375, 0.2262], ["Si", 0.375, 0.125, 0.2262], ["Si", 0.125, 0.875, 0.2262], ["Si", 0.375, 0.625, 0.2262], ["Si", 0.625, 0.375, 0.2262], ["Si", 0.875, 0.125, 0.2262], ["Si", 0.625, 0.875, 0.2262], ["Si", 0.875, 0.625, 0.2262], ["Si", 0.0, 0.25, 0.1809], ["Si", 0.25, 0.0, 0.1809], ["Si", 0.0, 0.75, 0.1809], ["Si", 0.25, 0.5, 0.1809], ["Si", 0.5, 0.25, 0.1809], ["Si", 0.75, 0.0, 0.1809], ["Si", 0.5, 0.75, 0.1809], ["Si", 0.75, 0.5, 0.1809], ["Si", 0.125, 0.125, 0.1357], ["Si", 0.375, 0.375, 0.1357], ["Si", 0.125, 0.625, 0.1357], ["Si", 0.375, 0.875, 0.1357], ["Si", 0.625, 0.125, 0.1357], ["Si", 0.875, 0.375, 0.1357], ["Si", 0.625, 0.625, 0.1357], ["Si", 0.875, 0.875, 0.1357], ["Si", 0.9989, 0.9989, 0.0914], ["Si", 0.252, 0.2482, 0.0912], ["Si", 0.9988, 0.5031, 0.0893], ["Si", 0.2499, 0.7516, 0.0886], ["Si", 0.4992, 0.0015, 0.0877], ["Si", 0.748, 0.2529, 0.09], ["Si", 0.5007, 0.5032, 0.0907], ["Si", 0.7476, 0.7558, 0.0894], ["Si", 0.1269, 0.3734, 0.0473], ["Si", 0.3772, 0.132, 0.0419], ["Si", 0.1259, 0.8828, 0.0438], ["Si", 0.3794, 0.6272, 0.0439], ["Si", 0.6294, 0.3844, 0.0441], ["Si", 0.8723, 0.1237, 0.0469], ["Si", 0.6251, 0.8794, 0.0402], ["Si", 0.8787, 0.6377, 0.0437], ["Si", 0.0169, 0.2294, 0.005], ["Si", 0.2272, 0.0289, 0.9985], ["Si", 0.98, 0.7866, 0.9975], ["Si", 0.2685, 0.4804, 0.0035], ["Si", 0.4843, 0.2835, 0.9989], ["Si", 0.7699, 0.9934, 0.996], ["Si", 0.5213, 0.7298, 0.996], ["Si", 0.7381, 0.5316, 0.9996], ["O", 0.1227, 0.1345, 0.9845], ["O", 0.3585, 0.1697, 0.5726], ["Tm", 0.9267, 0.6043, 0.9103], ["O", 0.2051, 0.4383, 0.5569], ["Tm", 0.5458, 0.1424, 0.8083], ["O", 0.7501, 0.7965, 0.6568], ["O", 0.2829, 0.987, 0.6956], ["Tm", 0.9795, 0.1518, 0.663], ["O", 0.3445, 0.4692, 0.736], ["O", 0.5258, 0.5418, 0.4947], ["Tm", 0.3512, 0.3333, 0.536], ["O", 0.2139, 0.5994, 0.6606], ["O", 0.4809, 0.0614, 0.6452], ["Tm", 0.692, 0.4311, 0.821], ["Tm", 0.5859, 0.6395, 0.8954], ["Tm", 0.757, 0.2882, 0.9306], ["O", 0.0338, 0.4588, 0.8831], ["O", 0.9083, 0.9262, 0.8501], ["O", 0.5879, 0.6064, 0.8247], ["Tm", 0.8752, 0.7395, 0.8126], ["O", 0.0694, 0.9745, 0.5108], ["Tm", 0.8569, 0.4393, 0.74], ["O", 0.6522, 0.4166, 0.8905], ["O", 0.8647, 0.2374, 0.8752], ["O", 0.1925, 0.5435, 0.9641], ["O", 0.7264, 0.786, 0.7651], ["O", 0.8472, 0.5787, 0.6881], ["Tm", 0.6545, 0.963, 0.6278], ["O", 0.3771, 0.6353, 0.5765], ["O", 0.3762, 0.3689, 0.4631], ["O", 0.9604, 0.466, 0.5049], ["O", 0.2501, 0.3288, 0.889], ["O", 0.9109, 0.0738, 0.7362], ["O", 0.2391, 0.2004, 0.4939], ["Tm", 0.5443, 0.8049, 0.796], ["O", 0.6686, 0.9988, 0.7033], ["O", 0.5048, 0.3391, 0.8212], ["O", 0.7847, 0.1185, 0.6393], ["O", 0.8523, 0.0627, 0.5042], ["O", 0.7809, 0.7132, 0.8833], ["Tm", 0.171, 0.6088, 0.591], ["O", 0.7046, 0.0592, 0.8332], ["Tm", 0.4701, 0.9984, 0.716], ["Tm", 0.5114, 0.3866, 0.7092], ["O", 0.2886, 0.7934, 0.4995], ["O", 0.0427, 0.7119, 0.8534], ["O", 0.5516, 0.2475, 0.9519], ["Tm", 0.7004, 0.4513, 0.5293], ["O", 0.009, 0.9495, 0.6631], ["Tm", 0.8352, 0.9019, 0.7134], ["O", 0.5356, 0.3748, 0.5617], ["Tm", 0.2267, 0.1106, 0.8316], ["O", 0.4549, 0.9827, 0.7871], ["Tm", 0.0254, 0.9279, 0.5874], ["Tm", 0.0623, 0.4449, 0.8108], ["O", 0.5148, 0.5791, 0.6775], ["Tm", 0.0783, 0.8841, 0.8916], ["Tm", 0.6868, 0.9439, 0.5209], ["Tm", 0.2258, 0.5225, 0.8961], ["O", 0.6337, 0.0887, 0.5678], ["O", 0.8736, 0.8882, 0.9824], ["Tm", 0.7269, 0.185, 0.7089], ["O", 0.4782, 0.7734, 0.9467], ["Tm", 0.4051, 0.928, 0.9025], ["O", 0.8758, 0.5291, 0.8065], ["Tm", 0.449, 0.3202, 0.893], ["O", 0.1883, 0.756, 0.7314], ["Tm", 0.0314, 0.3524, 0.5623], ["Tm", 0.2683, 0.0053, 0.5217], ["Tm", 0.0401, 0.6503, 0.6977], ["Tm", 0.1199, 0.9399, 0.7271], ["Tm", 0.5349, 0.2214, 0.6086], ["O", 0.6972, 0.5585, 0.5926], ["O", 0.1134, 0.0752, 0.8841], ["O", 0.2185, 0.5511, 0.8232], ["Tm", 0.6661, 0.669, 0.7075], ["O", 0.2635, 0.8436, 0.8682], ["O", 0.6009, 0.8226, 0.573], ["O", 0.8235, 0.9253, 0.5764], ["O", 0.125, 0.6257, 0.4729], ["Tm", 0.8883, 0.1304, 0.8137], ["O", 0.0234, 0.7477, 0.9467], ["Tm", 0.4083, 0.5164, 0.8079], ["O", 0.1557, 0.9604, 0.7958], ["O", 0.7327, 0.0499, 0.9471], ["O", 0.1643, 0.2165, 0.6697], ["O", 0.0041, 0.7296, 0.5946], ["O", 0.6441, 0.3356, 0.6572], ["O", 0.8306, 0.3509, 0.5738], ["O", 0.7796, 0.2762, 0.7787], ["O", 0.5366, 0.197, 0.7359], ["O", 0.3748, 0.3823, 0.9823], ["O", 0.6585, 0.4858, 0.7453], ["O", 0.4182, 0.5244, 0.8844], ["Tm", 0.0557, 0.2592, 0.899], ["O", 0.0291, 0.4606, 0.6209], ["Tm", 0.8185, 0.1559, 0.5654], ["O", 0.3916, 0.366, 0.6464], ["Tm", 0.3569, 0.6719, 0.7117], ["O", 0.9474, 0.2777, 0.9605], ["O", 0.9669, 0.784, 0.7481], ["O", 0.6935, 0.7282, 0.4996], ["O", 0.742, 0.2826, 0.4991], ["O", 0.869, 0.8577, 0.472], ["Tm", 0.2115, 0.4031, 0.6817], ["Tm", 0.2024, 0.7574, 0.8066], ["Tm", 0.2817, 0.0844, 0.6337], ["O", 0.5649, 0.8418, 0.8684], ["O", 0.8823, 0.3096, 0.6884], ["O", 0.0599, 0.4839, 0.7352], ["O", 0.6275, 0.6244, 0.9792], ["O", 0.2729, 0.9649, 0.9533], ["O", 0.8093, 0.486, 0.9548], ["O", 0.4756, 0.9447, 0.4959], ["Tm", 0.7954, 0.7336, 0.5921], ["O", 0.415, 0.1196, 0.8667], ["O", 0.3816, 0.7, 0.7845], ["Tm", 0.475, 0.7309, 0.5258], ["O", 0.6207, 0.1049, 0.4641], ["Tm", 0.739, 0.9324, 0.8852], ["Tm", 0.4979, 0.5197, 0.6122], ["Tm", 0.8195, 0.434, 0.6368], ["O", 0.2215, 0.9513, 0.5859], ["O", 0.0101, 0.1563, 0.5899], ["O", 0.5079, 0.7998, 0.7184], ["O", 0.0769, 0.247, 0.8176]]}, "definitions": "The barrier for holes is the channel's valence edge less the insulator's, and that for electrons is the insulator's conduction edge less the channel's. By our own rule, the glass's valence edge passes over one filled level for every 20 anions, which in oxides usually puts it 0.2 to 0.7 eV under the highest, and with nitrogen can put it further. Its conduction edge passes over up to as many empty levels that are spread over fewer than ten atoms.", "run_times": ["r²SCAN and HSE06 on the channel's crystal in our DFT code (8 atoms): 26 s on 16 vCPUs (Intel Xeon).", "melt, quench and vibrations of the glass with PET-MAD, 6 runs (100 atoms): 1,040 to 2,305 s each on 4 vCPUs (AMD EPYC, Intel Xeon).", "r²SCAN relaxation of the glass in our DFT code, 6 runs (100 atoms): 101 to 878 s each on 16 vCPUs (AMD EPYC, Intel Xeon).", "levels of the glass in our DFT code, once with HSE06 and twice with dielectric-dependent PBE0, 6 runs (100 atoms): 205 to 472 s each on 16 vCPUs (AMD EPYC, Intel Xeon).", "melt and quench of the insulator on the channel with PET-MAD, 10 runs (214 atoms): 409 to 1,300 s each on 16 vCPUs (AMD EPYC, Intel Xeon).", "r²SCAN relaxation of the stack in our DFT code, 10 runs (214 atoms): 147 to 475 s each on 16 vCPUs (AMD EPYC, Intel Xeon)."]}